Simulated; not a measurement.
{"series": "decomposition of an adsorbed fragment, as the site changes (reaction: SiH₂* → SiH* + H*; crystal: Ge; face: (001)-2×1; cover of the other sites: none; strain: strained by −3.0% in its plane)", "what_changes": "the site", "about": "These values are gathered from the members' own records, and the series may have further members that aren't given here. A pair of members is compared in the methods that have both. The methods disagree on it if two put it in opposite orders, each by more than any stated margin, and it's otherwise too close to tell if one is within that margin. Signs are counted likewise. A percentage is null where the mean size is within the margin. Agreement between methods doesn't show that they're right.", "quantities": [{"quantity": "the barrier from the lowest earlier minimum on the surface to the saddle, in eV", "methods_and_checks": ["Plane-wave PAW DFT on slabs in the DFT code, with no zero-point terms. A learned potential proposed the structures, r²SCAN+rVV10 converged them, and any other method is a single point on those. This sort of step missed our check against measurements. Against a barrier that we estimated from the measured lifetime of SiH₃ on Si(001) and an assumed prefactor, with zero-point terms added and the lowest of our mechanisms, r²SCAN+rVV10 was 0.34 eV too low (36% of its size). On the same structures the error was 0.34 eV (37%) in HSE06-D3(BJ), 0.53 eV (56%) in rev-vdW-DF2, 0.40 eV (43%) in RPBE. RPBE has no dispersion term, so can put a state that dispersion binds, as it does a large adsorbed molecule, far too high. The methods' agreement is therefore also counted without it."], "members": [{"member": "bridging neighbouring atoms of two dimers in one row (Ge and Ge)", "note": "Its own record lists a doubt.", "r²SCAN+rVV10": 1.17, "HSE06-D3(BJ)": 1.24, "rev-vdW-DF2": 1.11, "RPBE": 1.16}, {"member": "bridging the two atoms of one dimer (Ge and Ge)", "note": "Its own record lists a doubt.", "r²SCAN+rVV10": 1.4, "HSE06-D3(BJ)": 1.59, "rev-vdW-DF2": 1.34, "RPBE": 1.42}], "agreement": {"margin": 0.03, "all methods but RPBE": {"on_each_member's_sign": {"agree": 2, "disagree": 0}, "on_each_pair's_order": {"agree": 1, "disagree": 0}}, "all methods": {"on_each_member's_sign": {"agree": 2, "disagree": 0}, "on_each_pair's_order": {"agree": 1, "disagree": 0}}, "HSE06-D3(BJ) against r²SCAN+rVV10": {"on_each_member's_sign": {"agree": 2, "disagree": 0}, "on_each_pair's_order": {"agree": 1, "disagree": 0}, "mean_difference": 0.13, "mean_absolute_difference_as_percent_of_the_mean_size": 10.1, "mean_absolute_difference_in_changes_between_members_as_percent_of_their_mean_size": 52.2}, "rev-vdW-DF2 against r²SCAN+rVV10": {"on_each_member's_sign": {"agree": 2, "disagree": 0}, "on_each_pair's_order": {"agree": 1, "disagree": 0}, "mean_difference": -0.06, "mean_absolute_difference_as_percent_of_the_mean_size": 4.7, "mean_absolute_difference_in_changes_between_members_as_percent_of_their_mean_size": 0.0}, "RPBE against r²SCAN+rVV10": {"on_each_member's_sign": {"agree": 2, "disagree": 0}, "on_each_pair's_order": {"agree": 1, "disagree": 0}, "mean_difference": 0.005, "mean_absolute_difference_as_percent_of_the_mean_size": 1.2, "mean_absolute_difference_in_changes_between_members_as_percent_of_their_mean_size": 13.0}}}, {"quantity": "the largest rise on the whole way from the reactants to the products, any desorption included, in eV", "methods_and_checks": ["Plane-wave PAW DFT on slabs in the DFT code, with no zero-point terms. A learned potential proposed the structures, r²SCAN+rVV10 converged them, and any other method is a single point on those. This sort of step missed our check against measurements. Against a barrier that we estimated from the measured lifetime of SiH₃ on Si(001) and an assumed prefactor, with zero-point terms added and the lowest of our mechanisms, r²SCAN+rVV10 was 0.34 eV too low (36% of its size). On the same structures the error was 0.34 eV (37%) in HSE06-D3(BJ), 0.53 eV (56%) in rev-vdW-DF2, 0.40 eV (43%) in RPBE. RPBE has no dispersion term, so can put a state that dispersion binds, as it does a large adsorbed molecule, far too high. The methods' agreement is therefore also counted without it."], "members": [{"member": "bridging neighbouring atoms of two dimers in one row (Ge and Ge)", "note": "Its own record lists a doubt.", "r²SCAN+rVV10": 1.17, "HSE06-D3(BJ)": 1.24, "rev-vdW-DF2": 1.11, "RPBE": 1.16}, {"member": "bridging the two atoms of one dimer (Ge and Ge)", "note": "Its own record lists a doubt.", "r²SCAN+rVV10": 1.4, "HSE06-D3(BJ)": 1.59, "rev-vdW-DF2": 1.34, "RPBE": 1.42}], "agreement": {"margin": 0.03, "all methods but RPBE": {"on_each_member's_sign": {"agree": 2, "disagree": 0}, "on_each_pair's_order": {"agree": 1, "disagree": 0}}, "all methods": {"on_each_member's_sign": {"agree": 2, "disagree": 0}, "on_each_pair's_order": {"agree": 1, "disagree": 0}}, "HSE06-D3(BJ) against r²SCAN+rVV10": {"on_each_member's_sign": {"agree": 2, "disagree": 0}, "on_each_pair's_order": {"agree": 1, "disagree": 0}, "mean_difference": 0.13, "mean_absolute_difference_as_percent_of_the_mean_size": 10.1, "mean_absolute_difference_in_changes_between_members_as_percent_of_their_mean_size": 52.2}, "rev-vdW-DF2 against r²SCAN+rVV10": {"on_each_member's_sign": {"agree": 2, "disagree": 0}, "on_each_pair's_order": {"agree": 1, "disagree": 0}, "mean_difference": -0.06, "mean_absolute_difference_as_percent_of_the_mean_size": 4.7, "mean_absolute_difference_in_changes_between_members_as_percent_of_their_mean_size": 0.0}, "RPBE against r²SCAN+rVV10": {"on_each_member's_sign": {"agree": 2, "disagree": 0}, "on_each_pair's_order": {"agree": 1, "disagree": 0}, "mean_difference": 0.005, "mean_absolute_difference_as_percent_of_the_mean_size": 1.2, "mean_absolute_difference_in_changes_between_members_as_percent_of_their_mean_size": 13.0}}}, {"quantity": "the reaction energy, in eV", "methods_and_checks": ["Plane-wave PAW DFT on slabs in the DFT code, with no zero-point terms. A learned potential proposed the structures, r²SCAN+rVV10 converged them, and any other method is a single point on those. This sort of step missed our check against measurements. Against a barrier that we estimated from the measured lifetime of SiH₃ on Si(001) and an assumed prefactor, with zero-point terms added and the lowest of our mechanisms, r²SCAN+rVV10 was 0.34 eV too low (36% of its size). On the same structures the error was 0.34 eV (37%) in HSE06-D3(BJ), 0.53 eV (56%) in rev-vdW-DF2, 0.40 eV (43%) in RPBE. RPBE has no dispersion term, so can put a state that dispersion binds, as it does a large adsorbed molecule, far too high. The methods' agreement is therefore also counted without it."], "members": [{"member": "bridging neighbouring atoms of two dimers in one row (Ge and Ge)", "note": "Its own record lists a doubt.", "r²SCAN+rVV10": -0.2, "HSE06-D3(BJ)": -0.16, "rev-vdW-DF2": -0.07, "RPBE": 0.01}, {"member": "bridging the two atoms of one dimer (Ge and Ge)", "note": "Its own record lists a doubt.", "r²SCAN+rVV10": 0.43, "HSE06-D3(BJ)": 0.51, "rev-vdW-DF2": 0.47, "RPBE": 0.56}], "agreement": {"margin": 0.03, "all methods but RPBE": {"on_each_member's_sign": {"agree": 2, "disagree": 0}, "on_each_pair's_order": {"agree": 1, "disagree": 0}}, "all methods": {"on_each_member's_sign": {"agree": 1, "disagree": 0, "too_close_to_tell": 1}, "on_each_pair's_order": {"agree": 1, "disagree": 0}}, "HSE06-D3(BJ) against r²SCAN+rVV10": {"on_each_member's_sign": {"agree": 2, "disagree": 0}, "on_each_pair's_order": {"agree": 1, "disagree": 0}, "mean_difference": 0.06, "mean_absolute_difference_as_percent_of_the_mean_size": 19.0, "mean_absolute_difference_in_changes_between_members_as_percent_of_their_mean_size": 6.3}, "rev-vdW-DF2 against r²SCAN+rVV10": {"on_each_member's_sign": {"agree": 2, "disagree": 0}, "on_each_pair's_order": {"agree": 1, "disagree": 0}, "mean_difference": 0.085, "mean_absolute_difference_as_percent_of_the_mean_size": 27.0, "mean_absolute_difference_in_changes_between_members_as_percent_of_their_mean_size": 14.3}, "RPBE against r²SCAN+rVV10": {"on_each_member's_sign": {"agree": 1, "disagree": 0, "too_close_to_tell": 1}, "on_each_pair's_order": {"agree": 1, "disagree": 0}, "mean_difference": 0.17, "mean_absolute_difference_as_percent_of_the_mean_size": 54.0, "mean_absolute_difference_in_changes_between_members_as_percent_of_their_mean_size": 12.7}}}]}